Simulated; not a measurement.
{"formula": "MgIrPtZn", "space_group": "F-43m", "property": "Mössbauer parameters", "of": {"nucleus": "193Ir"}, "method": {"name": "r²SCAN", "program": "dft", "known_error": "In our tests its isomer shifts missed 7 measured ones by 0.12 mm/s on average, of a range of 2.5, but none was in an alloy."}, "notes": ["The parameters are for atoms at rest. They are calculated with harder PAW data than usual. Velocities are for the γ ray of 73 keV.", "The isomer shift is against Ir metal, from the density at the nucleus by a straight line that is fitted to the measured shifts of 7 sites. So few sites make the known error itself unsure, and five of them are complex ions, which we calculated in salts of our own choice.", "The values leave out spin–orbit coupling."], "structure": {"cell": {"a": 6.112}, "sites": [["Mg", "4a", 0, 0, 0], ["Ir", "4c", 0.25, 0.25, 0.25], ["Pt", "4d", 0.75, 0.75, 0.75], ["Zn", "4b", 0.5, 0.5, 0.5]], "relaxed_in": "r²SCAN", "starting_structure": "a calculated one from the Alexandria database"}, "values": {"sites": {"Ir": {"isomer_shift_mm_per_s": -0.99, "quadrupole_splitting_mm_per_s": 0}}}, "ground_state": {"method": "r²SCAN", "program": "dft", "energy_above_hull_meV_per_atom": 60, "magnetic_order": "none"}, "notes_on_the_results": {"notes": ["By Löwdin's projections, Ir's d orbitals hold 8.59 electrons. These counts move charge from anions to cations, so they compare only between sites with like neighbours, and to about 0.03 electron."]}, "run_times": {"this_property": ["r²SCAN single point with electric field gradients, 2 runs (4 atoms, 800 eV cutoff): 48 s (19×19×19 k-mesh) and 1.8 min (26×26×26 k-mesh) on 4 vCPUs (AMD EPYC).", "r²SCAN single point (4 atoms, 15×15×15 k-mesh): 11 s on 4 vCPUs (AMD EPYC).", "Together these used 11 vCPU-minutes."]}}